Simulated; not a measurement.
{"material": "amorphous SiO₂/largely crystalline HfO₂ with an oxide layer of 75% C and 25% Dy", "family": "dipole layers between amorphous silica and largely crystalline hafnia", "design": {"dopant": "Dy", "codopant": "C", "share": 75}, "added_cations_1e14_per_cm2": {"C": 5.44, "Dy": 1.81}, "method": "Learned potentials made this structure. NEP89 quenched the two films, and PET-MAD relaxed them, and then, with every mass set to 25 u, melted the middle of the stack at 5000 K, held it at 3200 K for 4.5 ps, cooled it to 1400 K in 9 ps and then to 100 K, and relaxed it. r²SCAN in our DFT code at 500 eV (PAW, Γ point, dipole correction) then relaxed it for up to 12 steps, towards 0.12 eV/Å. Atoms tagged 0 stayed where the potentials put them, and those tagged 2 moved as one body. The undoped stacks' and crystalline oxides' values were calculated beforehand in our DFT code, with the same PAW files. A threshold shift is the vacuum step of a blank, which is the same stack with a layer of HfO₂, less this stack's. The learned potential is poor for open 4f shells, so it melted Y in place of Dy, and only the DFT relaxation tells the two apart. There Dy is trivalent, with its 4f electrons held in the core, so their levels are left out of the gap. In trials with C alone, no chain of bonds joined the silica to the hafnia in 12 of 16 cells. The shift of such a cell is that of two separate faces with the oxide between them, and not of a bonded gate stack. About half of the carbon was free CO₂.", "check_against_measurements": "This method missed its check: for six elements, differences between mean shifts were 0.32 V off, where 0.25 was allowed and predicting no change gives 0.44. That supports a large change's direction, and not its size. The other quantities are unchecked. No measured shift was compared for C. Measured with Dy alone, in other stacks: about −0.25 V from a 1 nm cap, of which an unknown share reached the interface (Van Elshocht et al., Journal of Vacuum Science and Technology B 27, 209, 2009).", "limits": "There is no silicon channel, gate metal or fixed charge, and the layer was put at the interface by hand. The potentials have no explicit long-range electrostatics. PET-MAD's energies favour large dipoles more than r²SCAN's do, so it probably exaggerates differences between layers. The slab's free faces can set its gap. The melt's height is fixed by an assumed volume for each oxide, which the added thickness mostly repeats.", "note": "This is one small glass. Its step scatters from glass to glass by 0.6 to 1.2 V, depending on the layer, so only the mean of many is a prediction. A state's shares are as our DFT code divides it among the atoms, and another division would give other shares.", "caution": "Some of these results are doubtful; see the notes after them.", "zero_of_the_shifts": "The blank only adds HfO₂ to HfO₂, which should shift nothing, yet its vacuum step lies 0.26 ± 0.05 V from that of the stack with no layer, for an unknown cause. So the zero of these shifts is unsure by about that much, and those from the blank were mostly more negative than the measured ones.", "r2SCAN": {"vacuum_step_hafnia_less_silica_eV": -1.489, "slab_gap_eV": 4.295, "highest_filled_state_shares": {"O": 0.95, "Si": 0.0, "Hf": 0.02, "C": 0.01, "Dy": 0.01}, "lowest_empty_state_shares": {"O": 0.39, "Si": 0.0, "Hf": 0.61, "C": 0.0, "Dy": 0.0}, "threshold_shift_V": -0.036, "largest_force_left_eV_per_angstrom": 0.24, "dopants": {"C": {"effective_coordination_number": 2.75, "oxygen_bond_angstrom": 1.259, "share_of_its_oxygens_on_Si": 0.18, "share_of_its_oxygens_on_Hf": 0.53}, "Dy": {"effective_coordination_number": 5.4, "oxygen_bond_angstrom": 2.275, "share_of_its_oxygens_on_Si": 0.42, "share_of_its_oxygens_on_Hf": 0.33}}, "Si_O_Si_bridges": 45, "oxygens_on_one_Si": 6, "O_O_bonds": 0}, "structure_from_the_learned_potentials": {"cell_angstrom": [10.5, 10.5, 30.0], "elements": "O Si Si O O O Si O O O O Si O Si Si O Si Si O O O Si Si O O O O O O O O O Si O O O Si Si O O O Si O O O O Si O Si O Si O O O O Si O O Si Si O O Si Si O O Si O Si O O O Hf O O Hf O O Hf O O O Hf Hf Hf O O Hf O O Hf O O Hf O O O Hf O O O O O O Hf Hf O O O O O O O O O O O Hf Hf O O O O O O Hf Hf O O Hf O O Hf Hf Hf O O O O Hf O Hf Hf Hf C O O C O O O O O C O C C Dy O Dy O O O O O O C", "tags": "11011110011110101111101110110111100101000000001100000110011111001001000012212211222112212211122211111112211121121222122111212212221122222111122111111111111111111111111", "positions_angstrom": [[1.128, 2.444, 9.824], [1.695, 8.11, 9.417], [0.545, 3.571, 8.836], [10.208, 1.43, 11.939], [1.099, 3.586, 12.299], [6.576, 3.445, 12.933], [5.153, 2.611, 13.057], [4.433, 6.752, 5.249], [5.133, 9.379, 5.745], [7.237, 9.205, 9.284], [4.832, 5.49, 9.463], [10.114, 6.142, 10.46], [8.805, 9.959, 13.268], [8.955, 9.348, 6.885], [5.13, 10.094, 12.204], [5.259, 4.156, 5.305], [0.259, 4.754, 13.076], [7.695, 8.803, 13.596], [8.123, 7.331, 13.296], [9.213, 4.144, 13.516], [5.988, 5.811, 12.234], [8.358, 6.497, 8.139], [2.268, 10.027, 11.761], [4.495, 3.471, 11.821], [4.6, 2.67, 14.595], [4.256, 7.725, 7.686], [0.07, 4.732, 9.843], [10.233, 5.894, 12.048], [6.817, 6.023, 8.062], [5.328, 1.062, 12.817], [8.702, 6.455, 9.722], [6.274, 9.195, 12.891], [6.179, 10.465, 9.335], [9.848, 2.943, 7.861], [9.446, 10.3, 8.099], [9.59, 2.251, 14.682], [4.066, 5.213, 5.683], [1.062, 2.204, 11.455], [5.896, 3.523, 7.715], [5.955, 1.586, 5.789], [10.474, 4.151, 5.572], [6.244, 3.152, 6.169], [1.408, 8.662, 7.922], [2.59, 8.597, 5.681], [10.284, 9.016, 5.96], [8.441, 7.936, 7.459], [5.89, 4.38, 11.594], [9.406, 9.858, 10.711], [6.064, 0.06, 6.403], [7.864, 3.404, 5.982], [1.165, 8.214, 6.389], [2.559, 4.74, 5.235], [1.379, 4.453, 7.738], [7.456, 1.022, 9.592], [2.295, 1.166, 11.714], [1.242, 4.994, 6.186], [0.971, 6.608, 6.218], [2.624, 6.775, 9.366], [9.928, 10.342, 12.168], [8.52, 10.252, 9.448], [5.185, 10.266, 10.578], [6.687, 4.095, 10.185], [9.262, 3.897, 6.647], [3.867, 6.323, 8.476], [2.274, 9.338, 10.287], [5.434, 0.229, 7.903], [4.122, 8.143, 6.088], [0.405, 7.507, 10.142], [6.134, 4.733, 8.776], [9.126, 5.378, 7.289], [7.634, 10.082, 6.246], [3.843, 5.244, 7.282], [3.713, 2.721, 18.57], [5.572, 7.801, 22.948], [5.57, 0.025, 22.755], [0.345, 2.368, 19.312], [9.071, 7.801, 22.947], [7.323, 5.315, 24.71], [3.627, 7.769, 19.534], [0.043, 5.966, 17.305], [9.074, 0.024, 22.755], [0.321, 2.874, 24.76], [9.071, 4.022, 24.336], [9.041, 4.878, 20.623], [7.387, 7.785, 19.464], [3.82, 5.316, 24.71], [9.069, 2.55, 22.947], [8.776, 5.062, 17.367], [3.82, 8.124, 24.762], [7.321, 2.873, 24.765], [8.897, 0.056, 20.526], [0.372, 0.966, 21.031], [0.312, 6.307, 20.846], [9.073, 9.271, 24.338], [0.322, 8.123, 24.761], [0.322, 0.066, 24.712], [1.709, 8.683, 20.045], [2.057, 4.985, 20.476], [5.517, 6.877, 19.302], [7.35, 6.608, 21.143], [7.214, 4.108, 20.599], [9.362, 8.697, 19.739], [4.156, 9.503, 20.327], [0.32, 5.316, 24.71], [2.072, 4.021, 24.336], [0.307, 7.416, 19.032], [3.696, 6.434, 21.13], [7.977, 6.774, 15.993], [7.321, 0.064, 24.712], [3.776, 1.328, 21.21], [1.126, 8.507, 17.409], [9.073, 5.275, 22.752], [5.266, 1.629, 18.998], [2.072, 0.024, 22.755], [5.572, 5.275, 22.754], [5.572, 2.55, 22.949], [7.382, 1.3, 21.172], [5.572, 4.022, 24.337], [7.321, 6.686, 23.236], [1.045, 0.342, 15.539], [8.78, 6.292, 19.046], [1.851, 3.802, 18.709], [2.072, 2.55, 22.947], [9.361, 1.078, 18.985], [3.822, 2.874, 24.762], [3.821, 1.435, 23.238], [5.618, 5.227, 20.645], [7.322, 8.123, 24.764], [2.07, 5.275, 22.753], [2.072, 9.271, 24.337], [9.357, 3.798, 18.76], [4.422, 4.514, 17.411], [0.32, 6.685, 23.235], [5.572, 9.272, 24.338], [0.32, 1.435, 23.237], [2.071, 7.802, 22.945], [3.821, 0.065, 24.713], [8.508, 4.005, 15.589], [0.332, 3.736, 20.852], [2.272, 0.021, 20.637], [2.183, 1.293, 19.062], [7.32, 1.436, 23.238], [3.821, 6.686, 23.236], [5.584, 0.527, 20.57], [3.638, 2.73, 15.504], [2.647, 3.452, 15.299], [3.35, 8.56, 17.648], [5.579, 4.845, 16.885], [3.999, 4.048, 20.187], [2.184, 6.363, 18.952], [0.895, 5.265, 14.423], [0.483, 2.074, 16.968], [6.987, 9.574, 20.133], [9.145, 3.357, 14.627], [7.438, 8.873, 15.3], [0.741, 1.199, 16.234], [2.302, 8.173, 16.985], [1.893, 5.322, 16.33], [5.641, 5.205, 15.677], [7.224, 5.543, 13.985], [2.453, 7.409, 15.99], [6.628, 4.804, 17.646], [3.626, 9.56, 12.521], [7.396, 8.346, 17.435], [3.815, 2.045, 16.56], [0.864, 9.633, 12.496], [7.614, 7.977, 16.243]]}, "structure_after_r2SCAN": {"cell_angstrom": [10.5, 10.5, 30.0], "elements": "O Si Si O O O Si O O O O Si O Si Si O Si Si O O O Si Si O O O O O O O O O Si O O O Si Si O O O Si O O O O Si O Si O Si O O O O Si O O Si Si O O Si Si O O Si O Si O O O Hf O O Hf O O Hf O O O Hf Hf Hf O O Hf O O Hf O O Hf O O O Hf O O O O O O Hf Hf O O O O O O O O O O O Hf Hf O O O O O O Hf Hf O O Hf O O Hf Hf Hf O O O O Hf O Hf Hf Hf C O O C O O O O O C O C C Dy O Dy O O O O O O C", "tags": "11011110011110101111101110110111100101000000001100000110011111001001000012212211222112212211122211111112211121121222122111212212221122222111122111111111111111111111111", "positions_angstrom": [[1.204, 2.485, 9.809], [1.706, 8.123, 9.414], [0.545, 3.571, 8.836], [10.328, 1.583, 11.964], [1.295, 3.674, 12.285], [6.851, 3.472, 12.829], [5.442, 2.653, 13.087], [4.433, 6.752, 5.249], [5.133, 9.379, 5.745], [7.24, 9.295, 9.37], [4.834, 5.484, 9.463], [10.132, 6.156, 10.454], [8.826, 10.164, 13.145], [8.955, 9.348, 6.885], [5.164, 10.217, 12.11], [5.259, 4.156, 5.305], [0.411, 4.805, 13.074], [7.749, 8.957, 13.289], [8.306, 7.521, 13.032], [9.388, 4.139, 13.465], [6.153, 5.844, 12.167], [8.358, 6.497, 8.139], [2.328, 10.087, 11.724], [4.678, 3.488, 11.897], [5.05, 2.784, 14.667], [4.256, 7.725, 7.686], [0.061, 4.73, 9.844], [10.329, 5.917, 12.042], [6.817, 6.023, 8.062], [5.464, 1.083, 12.901], [8.714, 6.46, 9.723], [6.363, 9.232, 12.506], [6.2, 10.576, 9.322], [9.848, 2.943, 7.861], [9.446, 10.3, 8.099], [9.406, 2.329, 14.83], [4.066, 5.213, 5.683], [1.195, 2.294, 11.441], [5.896, 3.523, 7.715], [5.955, 1.586, 5.789], [10.474, 4.151, 5.572], [6.244, 3.152, 6.169], [1.408, 8.662, 7.922], [2.59, 8.597, 5.681], [10.284, 9.016, 5.96], [8.441, 7.936, 7.459], [6.05, 4.391, 11.58], [9.513, 10.037, 10.653], [6.064, 0.06, 6.403], [7.864, 3.404, 5.982], [1.165, 8.214, 6.389], [2.559, 4.74, 5.235], [1.379, 4.453, 7.738], [7.488, 1.126, 9.514], [2.399, 1.222, 11.661], [1.242, 4.994, 6.186], [0.971, 6.608, 6.218], [2.63, 6.782, 9.372], [10.016, 10.5, 12.118], [8.536, 10.339, 9.44], [5.138, 10.55, 10.518], [6.76, 4.098, 10.14], [9.262, 3.897, 6.647], [3.867, 6.323, 8.476], [2.306, 9.349, 10.277], [5.434, 0.229, 7.903], [4.122, 8.143, 6.088], [0.405, 7.529, 10.128], [6.134, 4.733, 8.776], [9.126, 5.378, 7.289], [7.634, 10.082, 6.246], [3.843, 5.244, 7.282], [4.04, 3.309, 18.532], [5.908, 8.583, 22.549], [5.906, 0.806, 22.356], [0.671, 3.086, 19.002], [9.407, 8.582, 22.548], [7.659, 6.096, 24.31], [3.965, 8.498, 19.085], [0.362, 6.526, 17.046], [9.41, 0.806, 22.356], [0.656, 3.656, 24.36], [9.407, 4.804, 23.937], [9.382, 5.595, 20.291], [7.737, 8.502, 19.094], [4.156, 6.097, 24.31], [9.405, 3.332, 22.548], [9.096, 5.658, 17.076], [4.156, 8.905, 24.362], [7.657, 3.655, 24.366], [9.238, 0.773, 20.118], [0.687, 1.703, 20.67], [0.643, 7.055, 20.472], [9.408, 10.053, 23.939], [0.658, 8.905, 24.362], [0.658, 0.847, 24.313], [2.026, 9.399, 19.602], [2.391, 5.743, 20.153], [5.849, 7.648, 18.913], [7.656, 7.371, 20.766], [7.551, 4.856, 20.346], [9.69, 9.402, 19.332], [4.465, 10.242, 19.906], [0.656, 6.097, 24.31], [2.408, 4.803, 23.937], [0.625, 8.098, 18.621], [4.032, 7.23, 20.732], [8.228, 7.193, 15.741], [7.657, 0.846, 24.313], [4.1, 2.124, 20.724], [1.44, 9.054, 16.931], [9.409, 6.056, 22.353], [5.75, 2.382, 18.632], [2.408, 0.806, 22.356], [5.908, 6.057, 22.354], [5.908, 3.332, 22.55], [7.736, 2.028, 20.776], [5.908, 4.803, 23.937], [7.657, 7.468, 22.837], [1.549, 1.201, 15.221], [9.092, 6.967, 18.701], [2.196, 4.5, 18.413], [2.408, 3.331, 22.548], [9.745, 1.757, 18.572], [4.157, 3.656, 24.363], [4.157, 2.216, 22.838], [5.967, 5.976, 20.23], [7.658, 8.905, 24.364], [2.406, 6.057, 22.354], [2.407, 10.053, 23.938], [9.65, 4.445, 18.517], [4.724, 5.094, 17.295], [0.656, 7.467, 22.836], [5.908, 10.053, 23.939], [0.656, 2.217, 22.837], [2.407, 8.583, 22.546], [4.157, 0.847, 24.314], [8.673, 4.351, 15.522], [0.685, 4.471, 20.544], [2.59, 0.694, 20.259], [2.439, 1.941, 18.71], [7.656, 2.217, 22.839], [4.157, 7.468, 22.836], [5.952, 1.234, 20.175], [4.04, 3.223, 15.394], [3.286, 4.103, 14.95], [3.657, 9.154, 17.155], [5.894, 5.375, 16.784], [4.305, 4.784, 19.997], [2.523, 7.055, 18.581], [0.994, 5.322, 14.443], [0.91, 2.981, 16.567], [7.334, 10.315, 19.699], [9.191, 3.491, 14.651], [7.315, 9.077, 14.928], [1.214, 2.068, 15.891], [2.611, 8.662, 16.55], [2.242, 5.692, 16.23], [6.009, 5.572, 15.541], [7.501, 5.726, 13.814], [2.763, 7.75, 15.684], [6.902, 5.462, 17.598], [3.693, 9.64, 12.483], [7.697, 8.894, 17.058], [3.901, 2.674, 16.531], [0.918, 9.744, 12.472], [7.763, 8.373, 15.915]]}, "notes_on_the_results": {"known_limit": "Where our DFT code holds a lanthanide's 4f shell in the core, it uses pslibrary's PAW files with an added f projector. That projector was set by agreement with VASP, so a repeat in VASP isn't wholly independent. "}, "run_times": ["melt and quench of 2 cells with the learned potential PET-MAD, 64 runs (167 atoms): 2,157 to 5,094 s each on 4 vCPUs (AMD EPYC, Intel Xeon).", "r²SCAN relaxation in our DFT code, 122 runs (167 atoms): 182 to 1,385 s each on 16 vCPUs (AMD EPYC, Intel Xeon).", "HSE06 single point in our DFT code, 4 runs (167 atoms): 470 to 719 s each on 16 vCPUs (AMD EPYC).", "r²SCAN relaxation in our DFT code (167 atoms): 643 s on 16 vCPUs (AMD EPYC)."]}